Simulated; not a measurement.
{"formula": "ZrO2", "space_group": "Pca2_1", "property": "point defect", "of": {"defect": "Ga on Zr's site"}, "method": {"name": "r²SCAN supercell at one k-point, searched from several starting structures in PBEsol, corrected for its size, and set against HSE06's band edges, with the energies of the states that are stable or nearly so from a larger supercell of 192 atoms", "program": "VASP 6.6.1, with our DFT code for the band edges and the permittivity, and pydefect 0.10.1 for the correction", "known_error": "Twenty-four acceptors' levels were 0.26 eV from measured ones on average, and mostly too deep; formation energies were 0.5 eV off for Schottky and Frenkel pairs, nearly all in halides, and a like calculation of neutral oxygen vacancies was 0.8 eV off; those tests had no larger supercell, with which 21 acceptors' error fell from 0.22 to 0.16 eV."}, "notes": ["Charges from +1 to −1 were calculated, in a supercell of 96 atoms whose images lie 10.6 Å apart. There, at one mean-value k-point, away from Γ, VASP relaxed 27 defect structures with PBEsol, and then, with r²SCAN, the best at each charge that the defect held. A relaxation stops, often at its first step in the second functional, once it is predicted to gain under 4 meV more in the first or 8 meV in the second, and that gain is counted. One that runs out of steps may have up to 50 meV left. The size correction (after Kumagai and Oba) uses a static permittivity of 22 to 28 by axis.", "The remaining notes are on the crystal's structure and ground state.", "The gap in r²SCAN is typically 20 to 30% too narrow, by our tests."], "structure": {"cell": {"a": 5.287, "b": 5.073, "c": 5.098}, "sites": [["Zr", "4a", 0.0306, 0.2336, 0], ["O", "4a", 0.1342, 0.4323, 0.3582], ["O", "4a", 0.2294, 0.9637, 0.7512]], "relaxed_in": "r²SCAN", "starting_structure": "a calculated one from the Materials Project"}, "values": {"host_band_gap_eV": 5.5, "stable_charges": [1, -1], "further_charges_may_be_stable": true, "transition_levels": [{"charges": "+1/-1", "above_valence_band_eV": 1.09, "below_conduction_band_eV": 4.4}], "formation_energy_with_fermi_level_at_valence_band_top_eV": {"+1": 1.36, "0": 2.59, "-1": 3.55}, "formation_energy_with_fermi_level_in_mid_gap_eV": 0.8, "growth_for_these_energies": {"favours_the_defect": "most", "chemical_potentials_from_elements_at_0_K_eV": {"Ga": -3.57, "Zr": -8.98}, "in_equilibrium_with": ["O₂ gas at 1000 K and 1 bar", "solid Ga₂O₃ from the Materials Project"]}}, "ground_state": {"method": "r²SCAN", "program": "our DFT code", "energy_above_hull_meV_per_atom": 17, "magnetic_order": "none"}, "notes_on_the_results": {"notes": ["Aligned by the mean electrostatic potential, HSE06's valence-band top lies 0.73 eV below r²SCAN's, and its conduction-band bottom 0.38 eV above r²SCAN's, whose gap is 4.39 eV with the supercell's settings. Unless it is said below, a deep level stays put while those edges move, so its depth changes by that edge's shift.", "With r²SCAN, VASP also relaxed the states that are stable or nearly so in a larger supercell, of 192 atoms whose images lie 14.4 Å apart, and corrected them likewise. That changed their energies by −0.02 eV at +1, +0.01 eV at 0 and +0.01 eV at −1. The results include those changes, while the structures, the relaxation that follows a capture and any other state's energy are the first cell's. Counting from the valence-band top, the first cell alone gave (+1/−1) at 1.08 eV.", "The level (+1/−1) takes more than one electron at once (negative U), and there the charge 0 lies 0.14 eV higher.", "At a charge of −1, it has 6 O at 1.95 to 2.23 Å, where Zr had 7 O at 2.04 to 2.27 Å (of which 1 O is now 2.72 Å away). At a charge of +1, it has 5 O at 1.87 to 2.05 Å, where Zr had 7 O at 2.04 to 2.27 Å (of which 2 O are now 2.42 to 2.48 Å away), and lies 0.4 Å off the site, and one O atom has moved 1.0 Å off its site, and two O have formed a bond of 1.51 Å.", "The following capture's numbers are only for information, and aren't settled, since its level may in truth be shallow. At a charge of 0 the defect can capture an electron from the conduction-band bottom, which frees 4.54 eV. The atoms then move, by 2.3 amu^½ Å in mass-weighted distance, and give 1.15 eV to phonons, so the emission peaks at 3.39 eV. Of that relaxation, 0.31 eV is the correction for the cell's size, mostly for the ions' polarisation beyond it. The motion and its forces are only those within the cell. By the forces that set off that motion, the phonons' mean energy is 53 meV, and so the Huang–Rhys factor is 22. That makes the band 0.58 eV wide at half its height in the cold, and 0.66 eV at 300 K. The two states' parabolas cross 2.5 eV up, which is the classical barrier to capture without light. Any error in HSE06's gap passes into these energies. This capture is at the level (0/−1), 0.96 eV above the valence-band top and 4.54 eV below the conduction-band bottom. That isn't among the levels above, since the state at a charge of 0 misses being stable by 0.14 eV where it comes nearest. In that state, with one unpaired electron and 58% of the atoms' spin on one O, it has 6 O at 1.97 to 2.09 Å, where Zr had 7 O at 2.04 to 2.27 Å (of which 1 O is now 2.73 Å away), and lies 0.3 Å off the site.", "O₂ is taken as no richer than at 1000 K and 1 bar, and all else is at 0 K. With the Fermi level less than 1.95 eV below the conduction-band bottom its energy is below zero, so it would form until it had pushed the Fermi level back.", "No charge more negative than −1 was calculated, so any level at which this Ga takes electrons into its own s shell is missing. This Ga has no valence electron left to give once the defect's charge is −1, so at +1 the further holes are on the host's atoms. Only the nearest neighbours are listed, so longer bonds may be left out. HSE06 often makes so wide a gap too narrow, by a few tenths of an eV or, in the widest, by over 2 eV, so levels may lie further from one edge or both than is given, and one just inside the true gap may be missed. The edges' error also passes into the formation energies of charged states, and of those with a shallow or localised carrier.", "The functionals r²SCAN, HSE06 and DD-RSH-CAM agree that this defect can turn positive (a donor level) or negative (an acceptor level), and that it is stable at a charge of +1 and −1. A level counts here however deep it is, and needn't dope the crystal. Further charges may be stable in each. The one level that can be compared is (+1/−1): r²SCAN, HSE06 and DD-RSH-CAM put it 20%, 23% and 30% of the way up their gaps, and differ by 10% of the gap. These results aren't independent: each hybrid starts from r²SCAN's structures and spins and tries no other charge, and r²SCAN takes HSE06's band edges.", "Across a series of dopants on Zr's site in this crystal, r²SCAN, HSE06 and DD-RSH-CAM agree on the trend of the levels that all three give as values. Among 12 dopants, 24 pairs of those levels have the same charges and lie at least 5% of the gap apart in some functional, and all three put 24 of these pairs in the same order. That leaves out any level that one of them doesn't settle, on which they may agree less. On whether a dopant can turn positive, negative, both or neither anywhere in the gap, they agree for 9 of the 10 whose stable charges all three give.", "The remaining notes are on the crystal's structure and ground state.", "The crystal lies 17 meV per atom above another structure of this formula, a measured one (COD 2300296) in space group P2_1/c."]}, "run_times": {"this_property": ["Our DFT code, r²SCAN single point (12 atoms, 72 k-points): 4 s on 4 vCPUs (AMD EPYC).", "Our DFT code, HSE06 single point with band energies (12 atoms, 36 k-points, bands at 8 k-points): 55 s on 16 vCPUs (Intel Xeon).", "Our DFT code, r²SCAN single point with band energies (12 atoms, 128 k-points, bands at 4 k-points): 6 s on 4 vCPUs (AMD EPYC).", "Our DFT code, r²SCAN DFPT Γ-point phonons, permittivity and Born charges with their ground state (12 atoms, 72 k-points, further k-points of its own for the field's response): 13 s on 16 vCPUs (AMD EPYC).", "pydefect, finite-size charge corrections, 30 runs: 2 to 3 s each on 4 vCPUs, summing to 63 s.", "Its runs, timed or not, include those on the perfect crystal, and any on an element, but not those behind its hull of competing phases."]}}